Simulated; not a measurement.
{"formula": "Y2CSe", "space_group": "R3m", "property": "effective masses", "method": {"name": "r²SCAN without spin–orbit coupling or phonons, as the bare bands' conductivity masses, averaged over each edge's carriers at 300 K", "program": "The DFT code and BoltzTraP2 26.3.1", "known_error": "In our tests against HSE06 with spin–orbit coupling, r²SCAN's mean masses were 8% off for the electrons of 12 semiconductors and 13% off for the holes of nine, which were mostly too light."}, "notes": ["A carrier's mass is the harmonic mean over directions.", "The distance to the next band is the least at one k-point, among the states within 0.1 eV of the edge.", "Spin–orbit coupling splits a degenerate valence top, and can make the holes' density-of-states mass lighter.", "Coordinates of k are in the reciprocal axes of the conventional cell."], "structure": {"cell": {"a": 3.736, "c": 20.142}, "sites": [["Y", "3a", 0, 0, 0], ["Y", "3a", 0, 0, 0.2], ["C", "3a", 0, 0, 0.5989], ["Se", "3a", 0, 0, 0.7677]], "relaxed_in": "r²SCAN", "starting_structure": "a calculated one from the Alexandria database"}, "values": {"electron_mass_mₑ": 0.34, "electron_masses_by_direction_mₑ": {"in the ab plane": 0.27, "along c": 0.65}, "electron_density_of_states_mass_mₑ": 0.95, "effective_density_of_conduction_states_at_300_K_per_cm3": 2.3e+19, "conduction_bottom_at": "zone-boundary point k = (0, 0.5, 1)", "distance_to_the_next_conduction_band_eV": 3.06, "hole_mass_mₑ": 0.68, "hole_masses_by_direction_mₑ": {"in the ab plane": 0.6, "along c": 0.9}, "hole_density_of_states_mass_mₑ": 1.3, "effective_density_of_valence_states_at_300_K_per_cm3": 3.9e+19, "valence_top_at": "zone-boundary point k = (0, 0, 1.5)", "distance_to_the_next_valence_band_eV": 0.0}, "ground_state": {"method": "r²SCAN", "program": "dft", "energy_above_hull_meV_per_atom": 72, "magnetic_order": "none"}, "notes_on_the_results": {"notes": ["Two bands meet at the valence top, to within 5 meV.", "The remaining notes are on the crystal's structure and ground state.", "The crystal lies 72 meV per atom above another structure of this formula, one from Alexandria in space group R-3m.", "At its size, the gap in r²SCAN is typically 20 to 40% too narrow, by our tests, and can be under half the real one."]}, "run_times": {"this_property": ["r²SCAN single point with band energies, 6 runs (4 atoms, 338 k-points): from 9 s (bands at 61 k-points) to 20 s (bands at 320 k-points) on 4 vCPUs (Intel Xeon), summing to 94 s.", "BoltzTraP2, band interpolation and Boltzmann transport (4 atoms, 4 bands, 629 irreducible k-points): 45 s on 4 vCPUs (AMD EPYC).", "Together these used 9.3 vCPU-minutes."]}}